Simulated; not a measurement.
{"formula": "Sr2CuAu3Ga4", "space_group": "P-4m2", "property": "orbital make-up of the electronic states", "method": {"name": "r²SCAN, with Löwdin's projections of the states", "program": "our DFT code", "known_error": "In our tests on 61 crystals, our DFT code and VASP agreed within 0.05 eV on a centre and 1 point on a share nine times in ten, but another choice of orbitals often changes a share by 10 to 60% of itself, and typically moves a centre by 0.1 eV, or by 0.3 for an early metal's d and 0.7 for a metal's p."}, "notes": ["Our DFT code projects the states on free atoms' orbitals, made orthogonal by Löwdin's method, and our own script averages over energy, so counts and shares are approximate.", "A shell's centre is the mean energy of the middle 80% of its filled states, over all its element's atoms, and its marks are the means around their 10% and 90% points. Its count includes its share of the bonds, so a formally empty shell has one too.", "Energies are from the Fermi level, and states are counted down to −12 eV, or −17 for Ga 4s and Ga 4p. A shell may have gaps between its marks, so its centre is a mean and needn't be a level. Weight in a distant band can pull a mark far out, and the centre too.", "Densities of states are of both spins, and are converged to about 5%, except beside narrow peaks and in dips. Those at the Fermi level are averaged over about 0.1 eV, so beside a steep edge they take in its tail.", "The rest of the states lies in shells that aren't named, such as most elements' outer s, or in no orbital, as between the atoms. Most metals' empty p shells aren't projected on, so their neighbours' counts and shares take in part of that weight.", "The empty d shell of Sr is projected on for the shares, and not for the counts.", "The d shell of Sr is wide enough to take in part of the neighbours' states, so its weight at the Fermi level can be too high.", "These states are calculated without spin–orbit coupling, which would split Au 5d."], "structure": {"cell": {"a": 4.451, "c": 10.498}, "sites": [["Sr", "2g", 0, 0.5, 0.2472], ["Cu", "1a", 0, 0, 0], ["Au", "1b", 0.5, 0.5, 0], ["Au", "2g", 0, 0.5, 0.6334], ["Ga", "1c", 0.5, 0.5, 0.5], ["Ga", "1d", 0, 0, 0.5], ["Ga", "2g", 0, 0.5, 0.8817]], "relaxed_in": "r²SCAN", "starting_structure": "a calculated one from the Alexandria database"}, "values": {"filled_shells": {"Cu 3d": {"electrons_per_atom": 9.7, "centre_eV": -3.03, "lower_mark_eV": -3.6, "upper_mark_eV": -2.4}, "Au 5d": {"electrons_per_atom": 9.6, "centre_eV": -5.17, "lower_mark_eV": -6.2, "upper_mark_eV": -3.9}, "Ga 4s": {"electrons_per_atom": 1.4, "centre_eV": -6.3, "lower_mark_eV": -8.9, "upper_mark_eV": -1.6}, "Ga 4p": {"electrons_per_atom": 2.5, "centre_eV": -2.87, "lower_mark_eV": -6.5, "upper_mark_eV": -0.3}}, "states_at_the_fermi_level_per_eV_per_atom": 0.43, "mean_states_per_eV_per_atom_in_ranges_from_the_fermi_level": {"−1.5 to 0 eV": 0.42, "−0.3 to 0 eV": 0.49, "0 to 0.3 eV": 0.39, "0 to 1.5 eV": 0.36}, "shares_at_the_fermi_level_percent": {"Ga 4p": 52, "Sr 4d": 24, "Au 5d": 7, "Ga 4s": 5, "Cu 3d": 3, "the rest": 10}, "states_at_the_fermi_level_per_eV_per_atom_of_its_element": {"Sr 4d": 0.52, "Cu 3d": 0.12, "Au 5d": 0.1, "Ga 4s": 0.053, "Ga 4p": 0.55}}, "ground_state": {"method": "r²SCAN", "program": "our DFT code", "energy_above_hull_meV_per_atom": 17, "magnetic_order": "none"}, "notes_on_the_results": {"notes": ["Within 1.5 eV of the Fermi level the density of states, per eV and atom and averaged over about 0.1 eV, is highest (0.53) at −0.30 eV. Within 1.5 eV of the Fermi level it is lowest (0.31) at +1.35 eV."]}, "run_times": {"this_property": ["Our DFT code, r²SCAN single point with density of states, 2 runs (10 atoms, 256 k-points, 1,575-point k-mesh for the density of states): 35 to 36 s each on 16 vCPUs (AMD EPYC).", "Of these, the runs added for the analysis of the shells (methods run: r²SCAN) used 9.3 vCPU-minutes.", "Of these, the runs added for the analysis of the Fermi level (methods run: r²SCAN) used 9.6 vCPU-minutes.", "A calculation may also rest on runs that weren't added for it."]}}